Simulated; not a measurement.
{"formula": "Li3Hg", "space_group": "Fm-3m", "property": "electron–phonon coupling and superconductivity", "method": {"name": "Harmonic phonons and their coupling to the electrons by linear response in r²SCAN, without spin–orbit coupling, and then the isotropic Eliashberg equations, with an assumed μ* of 0.13, the conventional value (arXiv:cond-mat/9604124), which we take at the phonons' root mean square energy", "program": "dft", "known_error": "In our tests on 39 superconductors it gave 0.3 to 5.5 times the measured transition temperature, and typically 1.3 times, on 20 its λ was typically 1.5 times the value inferred from experiment, and a few metals that hardly superconduct, or don't, got transitions of up to 12 K."}, "notes": ["The mesh of phonons stands for a supercell 14 Å wide. The electrons' smearing of 0.4 eV, with which the phonons were calculated, can hide a weak charge-density wave. For the sums over the Fermi surface, the phonons and their coupling were interpolated onto a much denser mesh.", "Spin–orbit coupling is left out, which may matter with Hg.", "Our own script gets the gap at 0 K, which is Δ and not 2Δ, from the isotropic transition by Mitrović's fit, the coherence length from that gap, and the penetration depth from λ and the plasma energy, as means over directions for a crystal without defects."], "structure": {"cell": {"a": 6.504}, "sites": [["Li", "4a", 0, 0, 0], ["Li", "8c", 0.25, 0.25, 0.25], ["Hg", "4b", 0.5, 0.5, 0.5]], "relaxed_in": "r²SCAN", "starting_structure": "a measured one from the Crystallography Open Database"}, "values": {"electron_phonon_coupling_lambda": 0.82, "lambda_by_the_element_that_moves": {"Li": 0.29, "Hg": 0.53}, "three_lowest_branches_share_of_lambda_percent": 68, "most_strongly_coupled_share_of_the_zone_that_gives_half_of_lambda_percent": 39, "superconducting_temperature_K": 2.6, "superconducting_temperature_at_other_mu_star_K": {"0.10": 3.5, "0.16": 2.0}, "superconducting_temperature_anisotropic_K": 2.8, "superconducting_temperature_by_mcmillans_formula_K": 3.3, "superconducting_temperature_by_allen_and_dynes_formula_K": 3.5, "superconducting_gap_meV": 0.41, "gap_spread_percent": 31, "london_penetration_depth_nm": 39, "coherence_length_nm": 240, "sommerfeld_coefficient_with_phonon_enhancement_mJ_per_K2_per_mol_of_formula_units": 6.7, "states_of_both_spins_at_fermi_level_per_eV_per_atom": 0.39, "plasma_energy_eV": 6.8, "root_mean_square_fermi_speed_1e6_m_per_s": 0.88, "coupling_weighted_logarithmic_mean_phonon_energy_meV": 7.1, "coupling_weighted_root_mean_square_phonon_energy_meV": 18, "lambda_times_mean_square_phonon_energy_meV2": 260, "phonon_energy_below_which_half_of_lambda_lies_meV": 5.1, "highest_phonon_energy_meV": 48}, "ground_state": {"method": "r²SCAN", "program": "dft", "energy_above_hull_meV_per_atom": 0, "magnetic_order": "none"}, "notes_on_the_results": {"notes": ["The anisotropic transition temperature is from equations that let the gap vary over the Fermi surface, and follow the density of states away from the Fermi level. At a quarter of that temperature, the middle 90% of the states at the Fermi level have gaps of 0.38 to 0.52 meV, a spread of 31% of their mean.", "With an eighth of the points on the mesh for the Fermi surface, λ comes out within 1%, and the transition within 0.1 K. The full mesh's density of states is within 3% of the converged one. The phonons' own mesh wasn't refined. The phonons were calculated directly at none of the wavevectors that would double the primitive cell, so an instability there could be missed."]}, "run_times": {"this_property": ["r²SCAN single point (4 atoms, 5×5×5 k-mesh): 5 s on 4 vCPUs (AMD EPYC).", "r²SCAN relaxation, 2 runs (4 atoms, 4 steps): 8 s (8×8×8 k-mesh) and 13 s (15×15×15 k-mesh) on 4 vCPUs (AMD EPYC).", "r²SCAN DFPT electron–phonon coupling with its ground state, Boltzmann resistivity and Eliashberg equations (4 atoms, 9×9×9 k-mesh, 3×3×3 q-mesh, 26×26×26 fine k- and q-mesh): 2.5 min on 16 vCPUs (AMD EPYC).", "Together these used 42 vCPU-minutes."]}}